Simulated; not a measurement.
{"formula": "LaEuH5", "space_group": "I4_1md", "property": "Mössbauer parameters", "of": {"nucleus": "151Eu"}, "method": {"name": "r²SCAN", "program": "dft", "known_error": "In our tests its isomer shifts missed 26 measured ones by 1.3 mm/s on average, of a range of 14."}, "notes": ["The parameters are for atoms at rest. Velocities are for the γ ray of 21.54 keV. The coupling is eQVzz, for the ground level's tabulated quadrupole moment Q of +903 mb (Stone, IAEA, INDC(NDS)-0833, 2021).", "The isomer shift is against EuF₃, from the density at the nucleus by a straight line that is fitted to the measured shifts of 26 sites. It spreads the shifts of Eu(II) about half as widely again as they are measured. For Eu(III) it has held only in oxides and a fluoride. Beside Cl and Br, r²SCAN left that ion partly divalent, and its shift 4 mm/s too low. We haven't compared this nucleus's calculated couplings with measured ones.", "Spin–orbit coupling is left out, which can move the gradients at and beside Eu. In our tests it moved some heavy elements' by next to nothing, and Bi's in Bi₂Se₃ by over half.", "The gradients are those of the magnetic state, whose order, uneven filling of the orbitals or slight distortion can give a site a gradient or an asymmetry that the structure's symmetry forbids.", "In a metal, Eu that is really trivalent or of intermediate valence can come out too nearly divalent, with a shift that is several mm/s too low.", "Where the asymmetry is near 1, the signs and Vzz's axis say little.", "The remaining notes are on the crystal's structure and ground state.", "r²SCAN can make the volume of a compound of divalent Eu 5% too small.", "r²SCAN can choose the wrong magnetic order in a metal."], "caution": "Some of these results are doubtful; see the notes after them.", "values": {"sites": {"Eu": {"isomer_shift_mm_per_s": -9.2, "quadrupole_coupling_mm_per_s": 1.1, "Vzz_1e21_V_per_m2": 0.88, "asymmetry": 0.82, "Vzz_axis": "along c (towards a neighbouring H)"}}}, "structure": {"cell": {"a": 5.611, "c": 11.052}, "sites": [["La", "4a", 0, 0, 0], ["Eu", "4a", 0, 0, 0.4732], ["H", "4a", 0, 0, 0.2314], ["H", "16c", 0.2197, 0.2479, 0.8612]], "relaxed_in": "r²SCAN", "starting_structure": "a calculated one, made by putting other elements into a structure from the Materials Project or the Crystallography Open Database and relaxing it with the learned potential PET-OMat"}, "ground_state": {"method": "r²SCAN", "program": "dft", "energy_above_hull_meV_per_atom": 0, "magnetic_order": "ferromagnetic"}, "notes_on_the_results": {"notes": ["At Eu, a coarser mesh of k-points changes the quadrupole coupling by 0.08 mm/s.", "No hyperfine field is given, since in our tests at Eu and Gd its contact part was 3 to 8 times the whole measured field.", "The remaining notes are on the crystal's structure and ground state.", "r²SCAN puts europium's filled 4f states too high, which often closes a gap, and then makes its magnetic order unreliable. In that functional the crystal's electrons nearly fill whole bands, so the real one may well be a semiconductor."]}, "run_times": {"this_property": ["r²SCAN single point with electric field gradients, 2 runs (14 atoms, spin-polarised): 55 s (600 k-points) and 89 s (1,024 k-points) on 16 vCPUs (Intel Xeon)."]}}